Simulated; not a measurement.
{"fragment": "CH3CHC", "formula": "C3H4", "face": "Al₃Sc(111)", "about": "Part of a network of reactions for the thermal atomic layer deposition of Al3Sc on itself. The slab was cut from the crystal at rev-vdW-DF2's lattice (a = 4.094 Å), and is 7.3 Å thick, with its lowest 50% of atoms held and Al and Sc outermost. In rev-vdW-DF2 it had the lowest surface energy of 9 endings of 5 low-index faces that aren't polar, each in its smallest cell, at chemical potentials midway between those of the film's equilibria with its two neighbouring solids. In rev-vdW-DF2's tests of this slab with Cl, CO and an adatom, a finer k-mesh than the energies' moved an energy of adsorption by up to 0.03 eV (2.3%), a wider cell (where the site was the same) by 0.04 eV (2.8%), and more held layers by 0.11 eV (7.6%), where the percentages are of those energies' mean size.", "method": "Plane-wave PAW DFT. rev-vdW-DF2 made the structures and vibrations, from starts that learned potentials proposed, and r²SCAN+rVV10, optB88-vdW and RPBE are single points on those structures. optB88-vdW is close kin to rev-vdW-DF2, so their agreement shows little, and RPBE has no dispersion, so it binds large fragments too weakly. A star marks what is adsorbed. Each fragment is alone in its cell on a clean face, where a film that grows is crowded and rough. Energies are electronic, with no zero-point energy unless they say so. The slab is Al48Sc16, with its lowest 32 atoms held, in a cell of 1.16 nm² by 25 Å, with a dipole correction. Its k-mesh is 2×2 shifted for structures and 3×3 shifted for energies, which are extrapolated from a Gaussian smearing of 0.2 eV. Each energy had a search for lower electronic states. rev-vdW-DF2's also tested for a magnet, and the other methods have spin only where it found one. Free molecules and solids were relaxed in rev-vdW-DF2 too, in cells and meshes of their own, and each method has one cutoff for them and the slab. Atoms count as bonded within 1.22 times the sum of their covalent radii plus 0.1 Å, and hollows of different stacking aren't told apart. Wavenumbers are with the slab held still, so by the reduced mass the stretch of a bond to one of its atoms is too low, by up to about half where that atom is much the lighter.", "search": "The learned potential PET-MAD relaxed 112 starts, which were made by docking it at random sites. It then tried 64 changes to the lowest. Another learned potential relaxed 144 more starts. DFT relaxed 5 of the proposed structures.", "known_errors": ["Against 9 binding energies of H, O and small molecules on Ru, Rh and Ir, derived from measurements, the mean absolute error was 0.33 eV (29% of the mean size) in rev-vdW-DF2, 0.49 (43%) in r²SCAN+rVV10, 0.33 (29%) in optB88-vdW and 0.29 (25%) in RPBE. In rev-vdW-DF2, all of them were too strong. RPBE's error is mostly that of NH₃ and two alkanes, which it binds too weakly or not at all. In rev-vdW-DF2, 7 differences between them of over 0.2 eV (0.61 on average) were 25% off, and 100% had the right sign. So rev-vdW-DF2 missed our pass mark (0.2 eV and 25%, with differences under 50% off and 85% right in sign). Trends between faces are barely tested. No measured case had a halogen, a precursor or a large ligand, or was on Mo or a compound.", "A random 75 early fragments were searched again, about three times as hard and from another seed. In rev-vdW-DF2 that found a state over 0.1 eV lower (3% of a mean formation energy) in 6 of them, by at most 0.8 eV. The larger ones among them had had about 50 to 65 starts on PET-MAD, where later ones have 112."], "formation_energy_eV": {"reaction": "3 CH4(g) → CH3CHC* + 4 H2(g)", "rev-vdW-DF2": 2.68, "r²SCAN+rVV10": 3.01, "optB88-vdW": 2.57, "RPBE": 3.53, "range": "0.96 eV, 33% of their mean size (0.44 eV without RPBE)", "signs": "agree"}, "in_rev-vdW-DF2": {"bonded": "C to 2 Al and 1 Sc", "bonds_to_the_slab_Å": {"C1–Al(s)": [2.05, 2.05], "C1–Sc(s)": [2.24]}, "own_bonds_Å": {"C1–C2": 1.36, "C2–H3": 1.1, "C2–C4": 1.5, "C4–H5": 1.1, "C4–H6": 1.1, "C4–H7": 1.1}, "bader_charge_e": -1.45, "bader_charges_e": {"C1": -1.47, "C2": -0.05, "H3": 0.02, "C4": 0.01, "H5": 0.02, "H6": 0.0, "H7": 0.02}, "work_function_eV": {"clean": 4.43, "with_it": 4.04}, "d_band_centre_of_the_bonded_atoms_when_clean_eV": 1.95, "largest_move_of_a_slab_atom_Å": 0.13, "wavenumbers_cm-1": "67 82 152 220 227 329 410 560 779 909 1011 1070 1272 1342 1408 1413 1519 2913 2950 2966 3002", "poses_and_their_eV_above_it_on_the_structures_mesh": [["C to 2 Al and 1 Sc", 0.0], ["C to 2 Al and 1 Sc", 0.05]], "structure_Å": "C1 0.00 0.00 1.16; C2 0.44 0.22 2.42; H3 1.09 -0.53 2.91; C4 0.09 1.37 3.30; H5 -0.45 1.01 4.20; H6 -0.55 2.10 2.78; H7 0.99 1.89 3.67; Sc(s) 1.56 0.89 -0.18; Al(s) -1.39 0.97 0.01; Al(s) 0.14 -1.70 0.01"}, "run_times": ["a search for a fragment's poses with the learned potential PET-MAD (71 atoms): 470 s on 16 vCPUs (AMD EPYC).", "relaxations with a learned potential, and not DFT (71 atoms): 18 s on one shared H100.", "rev-vdW-DF2 relaxation of a slab, 6 runs (64 to 71 atoms): 17 to 225 s each on 16 vCPUs (AMD EPYC).", "rev-vdW-DF2 single point on a slab, with a search for lower electronic states, 3 runs (64 to 71 atoms): 14 to 174 s each on 16 vCPUs (AMD EPYC).", "r²SCAN+rVV10 single point on a slab, with a search for lower electronic states, 2 runs (64 to 71 atoms): 59 to 95 s each on 16 vCPUs (AMD EPYC).", "optB88-vdW single point on a slab, with a search for lower electronic states, 2 runs (64 to 71 atoms): 23 to 47 s each on 16 vCPUs (AMD EPYC).", "RPBE single point on a slab, with a search for lower electronic states, 2 runs (64 to 71 atoms): 12 to 22 s each on 16 vCPUs (AMD EPYC).", "rev-vdW-DF2 force constants of an adsorbate by finite differences in the DFT code, 2 runs (71 atoms): 173 to 388 s each on 16 vCPUs (AMD EPYC)."]}